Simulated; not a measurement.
{"property": "energy of a planar fault", "host": "CdS", "host_structure": "wurtzite", "fault": "extrinsic stacking fault on (0 0 0 1)", "series": ["The extrinsic stacking fault on (0 0 0 1) in wurtzite crystals", "Planar faults in wurtzite CdS"], "definition": "The energy is the excess over the perfect crystal, for each unit of the fault's area.", "method": "r²SCAN, with plane waves and PAW, in a periodic cell of 30 atoms with no vacuum, and one fault in its 51 Å. The stacking defines the structure, so none was searched for. The atoms and the cell relaxed along the normal, keeping the threefold symmetry. The plane waves faded out smoothly about a cutoff of 390 eV, with Gaussian smearing of 0.01 eV, and energies are taken to zero width. It was relaxed on 7×7×1 k-points, and its energy is on 11×11×1. The DFT code's search for lower electronic states ran on each final structure, and included magnetic ones. HSE06, PBEsol and LDA repeated it as single points on r²SCAN's structures, at 300, 300 and 300 eV. The structures were scaled by 0.991 for PBEsol and 0.979 for LDA, which brings the pure host to that functional's own volume. HSE06 took the coarser mesh, and its energies add r²SCAN's change from that to the finer one. TASK gave band edges alone. There is no spin–orbit coupling, and no vibration or temperature. Neighbours are listed out to 3.10 Å, or to 1.22 times the nearest one's distance if that is more.", "known_errors": "Against measured intrinsic, I2 and single Shockley faults in 20 semiconductors, the median error was 10% (6 mJ/m²) in r²SCAN, 11% in HSE06, 18% in PBEsol and 29% in LDA. r²SCAN missed by a factor of 1.7 to 4.6 in ZnO, where it was low, and in GaN, InN, BeO, ZnS and ZnSe, where it was high. Other stackings' energies weren't checked. Cells half as long again moved 14 faults' energies by 1.2 mJ/m² (0.5%) on average, and at most by 9 (2.5%).", "fault_energy_mJ_per_m2": {"r2SCAN": 18.4, "HSE06": 18.0, "PBEsol": 11.1, "LDA": 6.9}, "agreement": "The methods agree on the sign. They span 11.5, or 85% of their mean size.", "band_edges": {"about": "These are one-electron levels of the repeated cell, with no exciton. Each shift is from the perfect crystal's edge, aligned by the atoms' potentials midway between faults, and a narrowing over the gap means that the bands overlap. r²SCAN looked for the edges at the crystal's valleys and along lines of the plane's zone, and the other functionals took its best k-points, which are in the cell's first two reciprocal vectors. A share is a level's within 9 Å of a fault's middle, where 40% of the atoms lie. A level that the fault binds weakly or repels depends on the faults' spacing, and on the field that their steps of potential leave between them. A shift away from the gap comes from the repetition, and a lone fault has none. Against 12 measured falls of an exciton's energy at stacking faults, HSE06's narrowing had a median error of 23% (0.03 eV). It was within 15% for six of seven faults in 4H-SiC and 78% too large for the (4,1) fault, and 31 to 52% too small in GaN, ZnO and GaAs. Other boundaries' levels weren't checked. Cells half as long again moved five narrowings by 0.02 eV (14%) on average, and more than doubled 3C-SiC's, which is polar.", "HSE06": {"perfect_gap_eV": 2.194, "narrowing_eV": 0.038, "last_filled_level": {"shift_eV": 0.013, "share_near_a_fault": 0.46, "k_in_the_plane": [0.0, 0.0]}, "first_empty_level": {"shift_eV": -0.024, "share_near_a_fault": 0.48, "k_in_the_plane": [0.0, 0.0]}}, "r2SCAN": {"perfect_gap_eV": 1.64, "narrowing_eV": 0.038, "last_filled_level": {"shift_eV": 0.013, "share_near_a_fault": 0.46, "k_in_the_plane": [0.0, 0.0]}, "first_empty_level": {"shift_eV": -0.025, "share_near_a_fault": 0.48, "k_in_the_plane": [0.0, 0.0]}}, "TASK": {"perfect_gap_eV": 2.77, "narrowing_eV": 0.054, "last_filled_level": {"shift_eV": 0.018, "share_near_a_fault": 0.48, "k_in_the_plane": [0.0, 0.0]}, "first_empty_level": {"shift_eV": -0.036, "share_near_a_fault": 0.54, "k_in_the_plane": [0.0, 0.0]}}, "agreement_on_the_narrowing": "The methods agree on the sign. They span 0.016, or 37% of their mean size."}, "rise_in_an_electron's_potential_energy_across_the_fault_towards_the_cation_face_eV": {"r2SCAN": -0.118, "HSE06": -0.123, "PBEsol": -0.102, "LDA": -0.092}, "at_the_fault_r2SCAN": {"energy_for_each_cell_of_the_plane_meV": 17.2, "area_of_that_cell_ang2": 15.02, "on_the_coarser_mesh_mJ_per_m2": 18.4, "expansion_along_the_normal_ang": 0.017, "before_relaxing_mJ_per_m2": 18.5, "layers_by_cubic_or_hexagonal_stacking": "hhhhhhccchhhhhh", "nearest_inequivalent_atoms": [{"element": "Cd", "height_ang": -4.66, "stacking": "cubic", "neighbours_ang": "3 S at 2.544, 1 S at 2.550", "bader_charge_e": 0.94}, {"element": "S", "height_ang": -2.11, "stacking": "cubic", "neighbours_ang": "3 Cd at 2.545, 1 Cd at 2.550", "bader_charge_e": -0.94}, {"element": "Cd", "height_ang": -1.28, "stacking": "cubic", "neighbours_ang": "3 S at 2.545, 1 S at 2.550", "bader_charge_e": 0.94}, {"element": "S", "height_ang": 1.27, "stacking": "cubic", "neighbours_ang": "3 Cd at 2.545, 1 Cd at 2.550", "bader_charge_e": -0.94}, {"element": "Cd", "height_ang": 2.11, "stacking": "cubic", "neighbours_ang": "3 S at 2.545, 1 S at 2.550", "bader_charge_e": 0.94}, {"element": "S", "height_ang": 4.66, "stacking": "cubic", "neighbours_ang": "4 Cd at 2.547", "bader_charge_e": -0.94}]}, "perfect_crystal_r2SCAN": {"space_group": "P6_3mc (186)", "unstrained_cell_to_which_the_indices_refer": {"a_ang": 4.164, "b_ang": 4.164, "c_ang": 6.765, "alpha": 90.0, "beta": 90.0, "gamma": 120.0}, "bulk_modulus_at_fixed_shape_and_sites_GPa": 60, "unstrained_gap_eV": 1.64, "atoms": [{"element": "S", "neighbours_ang": "3 Cd at 2.544, 1 Cd at 2.550", "bader_charge_e": -0.95}, {"element": "Cd", "neighbours_ang": "3 S at 2.544, 1 S at 2.550", "bader_charge_e": 0.95}]}, "structure_r2SCAN": {"space_group": "P3m1 (156)", "cell_ang": [[4.164, 0.0, 0.0], [2.082, 3.606, 0.0], [0.0, 0.0, 50.755]], "atoms_ang": ["Cd 0.000 0.000 -0.007", "S 0.000 0.000 2.542", "Cd 4.164 2.404 3.376", "S 4.164 2.404 5.925", "Cd 0.000 0.000 6.759", "S 0.000 0.000 9.308", "Cd 4.164 2.404 10.142", "S 4.164 2.404 12.691", "Cd 0.000 0.000 13.525", "S 0.000 0.000 16.074", "Cd 4.164 2.404 16.908", "S 4.164 2.404 19.457", "Cd 0.000 0.000 20.290", "S 0.000 0.000 22.840", "Cd 2.082 1.202 23.676", "S 2.082 1.202 26.227", "Cd 4.164 2.404 27.063", "S 4.164 2.404 29.613", "Cd 0.000 0.000 30.450", "S 0.000 0.000 33.000", "Cd 4.164 2.404 33.833", "S 4.164 2.404 36.382", "Cd 0.000 0.000 37.216", "S 0.000 0.000 39.766", "Cd 4.164 2.404 40.599", "S 4.164 2.404 43.149", "Cd 0.000 0.000 43.982", "S 0.000 0.000 46.532", "Cd 4.164 2.404 47.365", "S 4.164 2.404 49.915"]}, "run_times": ["r²SCAN relaxation of the perfect crystal, in the DFT code (4 atoms): 13 s on 8 vCPUs (AMD EPYC).", "r²SCAN relaxation of a fault, with single points of it and of the perfect crystal, in the DFT code (30 atoms): 204 s on 16 vCPUs (Intel Xeon).", "HSE06 single points on r²SCAN's structures, in the DFT code (32 atoms): 528 s on 16 vCPUs (Intel Xeon 6975P-C).", "PBEsol search for the perfect crystal's volume, in the DFT code (4 atoms): 5 s on 8 vCPUs (AMD EPYC).", "PBEsol single points on r²SCAN's structures, in the DFT code (30 atoms): 28 s on 16 vCPUs (AMD EPYC).", "LDA search for the perfect crystal's volume, in the DFT code (4 atoms): 4 s on 8 vCPUs (AMD EPYC).", "LDA single points on r²SCAN's structures, in the DFT code (30 atoms): 71 s on 16 vCPUs (AMD EPYC).", "TASK single points on r²SCAN's structures, in the DFT code (30 atoms): 174 s on 16 vCPUs (Intel Xeon)."]}